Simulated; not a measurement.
{"formula": "Rb2USCl5", "space_group": "I4mm", "property": "magnetic ordering temperature, exchange couplings and magnons", "method": {"name": "r²SCAN+U (U = 1 eV on uranium) fit to collinear orders' energies, with a classical Monte Carlo", "program": "The DFT code and UppASD 6.0.2", "known_error": "Our tests had too few crystals with such spins to give its error."}, "notes": ["The couplings are from the energies of collinear orders, with the relaxed crystal held. 10 runs were made, in cells of up to 36 atoms. The k-meshes have 12 to 36 points.", "The Curie–Weiss temperature is much rougher than an ordering temperature, and can have the wrong sign where couplings compete.", "With the same couplings, quantum spins S would have mean-field and Curie–Weiss temperatures (S + 1)/S times as large as these classical ones.", "With a U the couplings and magnons may still be too strong. Classical spins order too low, which can hide that in the temperature.", "The remaining notes are on the crystal's structure and ground state.", "The ground state's moments on uranium are the spins alone, without the orbital moments that spin–orbit coupling brings. The real moments on uranium, and their order, may be quite different, or they may vanish.", "In our tests on UO₂, CeO₂ and CeF₃, the gap in r²SCAN+U was about 1 to 3 eV too narrow (against the measured gaps in Chen and Kaltsoyannis, J. Phys. Chem. C 126, 11426, 2022; Lukens et al., Chemical Science, 2023; and Itoh et al., Journal of Luminescence, 2009).", "With spin–orbit coupling a gap in r²SCAN+U is usually too narrow, so it needn't be nearer the real one than the gap without.", "r²SCAN+U can choose the wrong magnetic order, or give one to a crystal that really has none."], "caution": "Some of these results are doubtful; see the notes after them.", "values": {"neel_temperature_K": null}, "structure": {"cell": {"a": 7.316, "c": 10.515}, "sites": [["Rb", "4b", 0, 0.5, 0], ["U", "2a", 0, 0, 0.2414], ["S", "2a", 0, 0, 0.0136], ["Cl", "2a", 0, 0, 0.4889], ["Cl", "8c", 0.2507, 0.2507, 0.252]], "relaxed_in": "r²SCAN+U (U = 1 eV on uranium)", "starting_structure": "a calculated one from the Alexandria database"}, "ground_state": {"method": "r²SCAN+U", "program": "dft", "energy_above_hull_meV_per_atom": 69, "magnetic_order": "antiferromagnetic"}, "notes_on_the_results": {"notes": ["Because of the f moments of U, none of the figures below is given as a value.", "They are fitted to E = −Σ J e·e over pairs of unit vectors, so a positive J favours parallel spins. There are 2 couplings, out to 7.4 Å, which take in those of longer bonds. The fit misses the energies by 0.00 meV per spin, where those energies span 1.6 meV per spin. The spins are U 1.0 μB, by the orders' net moments. Spin–orbit coupling is left out, and the functional describes the f moments of U badly, so what follows may be far from the truth.", "The chief couplings in meV, each with the first atom's number of such neighbours and how their spins lie: U–U −0.04 (4 at 7.32 Å, parallel), −0.20 (8 at 7.38 Å, opposed).", "All of one atom's couplings add up to: U +1.45 meV. In such a sum each counts as positive where it favours this order. In the model, parallel spins lie 1.6 meV per spin above this order, with the structure held.", "In the model this order is stable against every small turn, so no spiral, canting or other order lies lower.", "In a classical Monte Carlo (UppASD) it orders at 4.2 K, against 5.6 K in mean field. The Curie–Weiss temperature is −6.8 K for these classical spins.", "Magnons, by UppASD's linear spin-wave theory without anisotropy: their band is 3.2 meV wide, and long waves travel at 2.6 km/s in the fastest direction and 1.6 in the slowest.", "The remaining notes are on the crystal's structure and ground state.", "The spins lie 7.3 Å or more apart and hardly couple, so they would be paramagnetic at all but the lowest temperatures."]}, "run_times": {"this_property": ["r²SCAN+U single point, 6 runs (18 atoms, spin-polarised): from 76 s (36 k-points) to 2.4 min (24 k-points) on 4 vCPUs (Intel Xeon), summing to 11 min.", "r²SCAN+U single point, 4 runs (36 atoms, 12 k-points, spin-polarised): 84 s to 2.4 min each on 16 vCPUs (Intel Xeon), summing to 8.1 min.", "UppASD, classical Heisenberg Monte Carlo temperature scan with the model's ground state and spin waves (2 spins and 12 couplings per cell, supercells of some thousands of spins): 18 s on 16 vCPUs (AMD EPYC).", "Together these used 3.0 vCPU-hours."]}}